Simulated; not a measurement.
{"formula": "C32H36FeN4", "space_group": "P-1", "property": "orbital make-up of the electronic states", "method": {"name": "r²SCAN+rVV10, with Löwdin's projections of the states", "program": "our DFT code", "known_error": "In our tests on 61 crystals, our DFT code and VASP agreed within 0.05 eV on a centre and 1 point on a share nine times in ten, but another choice of orbitals often changes a share by 10 to 60% of itself, and typically moves a centre by 0.1 eV, or by 0.3 for an early metal's d and 0.7 for a metal's p."}, "notes": ["Our DFT code projects the states on free atoms' orbitals, made orthogonal by Löwdin's method, and our own script averages over energy, so counts and shares are approximate.", "A shell's centre is the mean energy of the middle 80% of its filled states, over all its element's atoms, and its marks are the means around their 10% and 90% points. Its count includes its share of the bonds, so a formally empty shell has one too.", "Energies are from the valence-band top, and states are counted down to −12 eV. A shell may have gaps between its marks, so its centre is a mean and needn't be a level. Weight in a distant band can pull a mark far out, and the centre too.", "The shares of the highest filled and the lowest empty state are means over any states that are degenerate with them. Those within 0.3 eV can differ, since a flatter band nearby can outweigh that state.", "The rest of the states lies in shells that aren't named, such as most elements' outer s, or in no orbital, as between the atoms. Most metals' empty p shells aren't projected on, so their neighbours' counts and shares take in part of that weight.", "The remaining notes are on the crystal's structure and ground state.", "Without a U, the gap in r²SCAN+rVV10 of a compound with moments on an open d shell can be several times too narrow.", "r²SCAN+rVV10 can choose the wrong magnetic order, or give one to a crystal that really has none."], "caution": "Some of these results are doubtful; see the notes after them.", "values": {"filled_shells": {"N 2p": {"electrons_per_atom": 3.6, "centre_eV": -5.46, "lower_mark_eV": -9.6, "upper_mark_eV": -2.0}, "H 1s": {"electrons_per_atom": 0.7, "centre_eV": -6.33, "lower_mark_eV": -10.6, "upper_mark_eV": -4.1}, "Fe 3d": {"electrons_per_atom": 6.4, "centre_eV": -1.65, "lower_mark_eV": -5.0, "upper_mark_eV": 0.0}, "C 2p": {"electrons_per_atom": 2.8, "centre_eV": -5.94, "lower_mark_eV": -9.7, "upper_mark_eV": -2.7}}, "shares_within_0.3_eV_of_the_valence_band_top_percent": {"Fe 3d": 80, "C 2p": 17, "H 1s": 1, "the rest": 2}, "shares_within_0.3_eV_of_the_conduction_band_bottom_percent": {"C 2p": 95, "H 1s": 2, "Fe 3d": 1, "the rest": 2}, "shares_of_the_highest_filled_state_percent": {"Fe 3d": 73, "C 2p": 25, "H 1s": 1, "the rest": 1}, "shares_of_the_lowest_empty_state_percent": {"C 2p": 94, "Fe 3d": 2, "H 1s": 2, "the rest": 2}, "other_spins_edge_below_the_valence_band_top_eV": 0.7, "other_spins_edge_above_the_conduction_band_bottom_eV": 0.0, "top_and_bottom_have_opposite_spins": false}, "structure": {"cell": {"a": 5.098, "b": 9.89, "c": 12.215, "alpha": 79.97, "beta": 85.35, "gamma": 88.63}, "sites": [["N", "2i", 0.1473, 0.0397, 0.8476], ["N", "2i", 0.2268, 0.117, 0.0586], ["H", "2i", 0.0201, 0.4463, 0.7058], ["H", "2i", 0.0337, 0.3151, 0.5676], ["H", "2i", 0.1021, 0.3862, 0.8434], ["H", "2i", 0.0843, 0.9625, 0.596], ["H", "2i", 0.1456, 0.4856, 0.1826], ["H", "2i", 0.0982, 0.6672, 0.921], ["H", "2i", 0.1506, 0.4431, 0.456], ["H", "2i", 0.1362, 0.2706, 0.4376], ["H", "2i", 0.1952, 0.6792, 0.7162], ["H", "2i", 0.275, 0.6929, 0.0843], ["H", "2i", 0.2774, 0.8519, 0.4066], ["H", "2i", 0.3357, 0.5379, 0.9467], ["H", "2i", 0.3496, 0.2238, 0.2933], ["H", "2i", 0.3311, 0.7569, 0.2506], ["H", "2i", 0.3994, 0.6478, 0.5364], ["H", "2i", 0.4395, 0.5513, 0.7408], ["H", "2i", 0.4852, 0.3716, 0.5994], ["H", "2i", 0.5003, 0.893, 0.4979], ["Fe", "1a", 0, 0, 0], ["C", "2i", 0.0257, 0.9704, 0.7781], ["C", "2i", 0.0448, 0.4775, 0.7858], ["C", "2i", 0.1415, 0.0033, 0.667], ["C", "2i", 0.1768, 0.1154, 0.1709], ["C", "2i", 0.1795, 0.3373, 0.4964], ["C", "2i", 0.2511, 0.5883, 0.7751], ["C", "2i", 0.2873, 0.6301, 0.8872], ["C", "2i", 0.3398, 0.0939, 0.6686], ["C", "2i", 0.3474, 0.2059, 0.2088], ["C", "2i", 0.3432, 0.1156, 0.7833], ["C", "2i", 0.4316, 0.2055, 0.0238], ["C", "2i", 0.4366, 0.7628, 0.0818], ["C", "2i", 0.4573, 0.3133, 0.5329], ["C", "2i", 0.4735, 0.8005, 0.1836], ["C", "2i", 0.4824, 0.8395, 0.4276], ["C", "2i", 0.5062, 0.2642, 0.1178]], "relaxed_in": "r²SCAN+rVV10", "starting_structure": "a measured one from the Crystallography Open Database"}, "ground_state": {"method": "r²SCAN+rVV10", "program": "our DFT code", "energy_above_hull_meV_per_atom": 121, "magnetic_order": "ferromagnetic", "kind_of_order_is_decided_in_this_method": false}, "notes_on_the_results": {"notes": ["What a shell has below the lowest energy that is counted, as in the 2s bands of N, O and F, is left out, so its count can be short. That limit may run through a band here, so the marks and centres of H 1s may depend on it.", "The remaining notes are on the crystal's structure and ground state.", "The magnetic order is undecided, since the lowest states are too close to rank with confidence."]}, "run_times": {"this_property": ["Our DFT code, r²SCAN+rVV10 single point with density of states (73 atoms, 54 k-points, 330-point k-mesh for the density of states, spin-polarised): 13 min on 16 vCPUs (AMD EPYC)."]}}